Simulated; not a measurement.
{"formula": "BaEr2CuO5", "space_group": "Pnma", "property": "relaxed structure and ground state", "method": {"name": "r²SCAN", "program": "our DFT code", "in_general": "The crystal is relaxed with density functional theory in our DFT code, a plane-wave PAW code, using r²SCAN, a meta-GGA functional, with spin. DFT starts from a learned potential's guess (PET-MAD or PET-OMat) where that lies near the starting structure, and from the starting structure too where the guess goes far. A few collinear magnetic orders are tried wherever a moment survives, and the relaxation keeps the starting symmetry unless such an order lowers it. All this is at 0 K, for perfectly ordered crystals, without zero-point energy, spin–orbit coupling, a Hubbard U or long-range dispersion forces.", "caveats": ["Holding 4f in the core leaves false steps in formation energy. Beyond La's own error against measurement, our sesquioxides in plain r²SCAN are bound too weakly by 0.4 eV for each Pr, 0.25 for Nd and 0.1 for Sm, and too strongly by up to 0.1 for Tb to Er and 0.2 for Tm.", "The steps are smaller in alloys. The energy above competing phases mostly cancels these steps. A frozen 4f shell overstates the lanthanides' contraction. In our r²SCAN tests against measured cells, insulators' volumes were typically 2% too large with Pr or Nd and 1 to 2% too small with Dy to Tm, against 0.5% too large with Y, La or Lu.", "Our PAW files hold the 4f electrons of Er in the core, as those of a trivalent ion, so its 4f moments and levels are left out unless a method treats that shell by name."]}, "notes": ["Er is calculated as trivalent, with its 4f electrons held in the core, so their moment and levels are left out. Its PAW file is pslibrary's, regenerated by Quantum ESPRESSO 7.5's atomic code with an added f projector that was set by agreement with VASP.", "Holding 4f in the core leaves false steps in formation energy. Beyond La's own error against measurement, our sesquioxides in plain r²SCAN are bound too weakly by 0.4 eV for each Pr, 0.25 for Nd and 0.1 for Sm, and too strongly by up to 0.1 for Tb to Er and 0.2 for Tm. Gd's and Lu's, with 4f in the valence, are 0.15 and 0.2 too weak on that scale. The steps are smaller in alloys. The energy above competing phases mostly cancels these steps. A frozen 4f shell overstates the lanthanides' contraction. In our r²SCAN tests against measured cells, insulators' volumes were typically 2% too large with Pr or Nd and 1 to 2% too small with Dy to Tm, against 0.5% too large with Y, La or Lu."], "values": {"volume_Å3_per_atom": 13.31, "density_g_per_cm3": 8.53, "band_gap_eV": 1.59, "least_direct_gap_eV": 1.59, "magnetic_order_without_4f_moments": "antiferromagnetic", "net_spin_moment_without_4f_moments_μB_per_formula_unit": 0.0, "largest_atomic_spin_moment_without_4f_moments_μB": 0.63}, "structure": {"cell": {"a": 12.057, "b": 5.615, "c": 7.076}, "sites": [["Ba", "4c", 0.0953, 0.25, 0.07], ["Er", "4c", 0.2122, 0.25, 0.6158], ["Er", "4c", 0.4258, 0.25, 0.8977], ["Cu", "4c", 0.3392, 0.25, 0.2842], ["O", "4c", 0.399, 0.25, 0.584], ["O", "8d", 0.0677, -0.0055, 0.6632], ["O", "8d", 0.2276, 0.0036, 0.3573]], "relaxed_in": "r²SCAN", "starting_structure": "a measured one from the Crystallography Open Database", "before_relaxation": {"space_group": "Pnma", "cell": {"a": 12.12, "b": 5.613, "c": 7.093}, "sites": [["Ba", "4c", 0.096, 0.25, 0.0719], ["Er", "4c", 0.2113, 0.25, 0.6164], ["Er", "4c", 0.427, 0.25, 0.8973], ["Cu", "4c", 0.3408, 0.25, 0.284], ["O", "4c", 0.4084, 0.25, 0.5609], ["O", "8d", 0.0834, 0.0063, 0.6685], ["O", "8d", 0.2197, 0.0004, 0.3371]]}}, "measured": ["Measured at an unlisted temperature: a = 12.120 Å, b = 5.613 Å and c = 7.093 Å (Kan et al., Journal of the European Ceramic Society 21, 2593, 2001; COD 1526526). The relaxed volume is 0.7% smaller. In the measured cell, the relaxed fractional coordinates put every atom within 0.21 Å of its measured place. One Ba atom's 5 nearest O in the measured crystal lie at a mean of 2.73 Å, and in the relaxed one the same atoms lie at a mean of 2.82 Å. Either the calculation or the measurement may be at fault, since published coordinates are often much less sure than the cell."], "notes_on_the_results": {"notes": ["Relaxed BaEr₂CuO₅: space group Pnma, 36 atoms in the primitive cell, 13.31 Å³ per atom, 8.53 g/cm³", "Neighbours: Ba has 11 O at 2.61 to 3.23 Å. Er1 has 7 O at 2.26 to 2.34 Å. Er2 has 7 O at 2.24 to 2.35 Å and 1 Cu at 2.93 Å. Cu has 5 O (2 at 1.97, 2 at 2.00 and 1 at 2.24 Å) and 2 Er at 2.80 and 2.93 Å [CuO₅ square pyramid]. O1 has 1 Cu at 2.24 Å, 2 Er at 2.24 and 2.26 Å and 3 Ba (1 at 2.61 and 2 at 2.81 Å). O2 and O3 have 1 Cu at 1.97 to 2.00 Å, 3 Er at 2.27 to 2.35 Å and 2 Ba at 2.93 to 3.23 Å. The shortest Ba–Cu distance is 3.25 Å, Er–Er 3.26 Å, Ba–Er 3.51 Å and Ba–Ba 3.76 Å.", "DFT ends in this structure both from the starting structure and from a learned potential's guess.", "Formation energy: −3.049 eV per atom, from bcc Ba (space group Im-3m), hcp Er (space group P6_3/mmc; taken without spin, though weak 5d moments would lower it by about 20 meV per atom), fcc Cu (space group Fm-3m) and O₂ molecules.", "Magnetism: antiferromagnetic, with no net moment. Spins are opposed in half of the Cu–Cu pairs at 5.00 Å and in all at 5.62 Å. The spins form alternating (011) layers, 4.4 Å apart. The moments within atomic spheres, whose radii are about 0.4 of each atom's shortest bond and so grow with it, are Cu ±0.63, O2 ±0.08, O3 ±0.09 μB. Er's 4f moment is left out, since its 4f electrons are held in the core.", "This is the lowest state found from 14 collinear starts. On the structure relaxed from parallel spins, rougher runs with fewer k-points give the states these energies in meV per Cu, by the share of Cu–Cu pairs that are opposed: this order (half at 5.00 Å, half at 5.68 Å, none at 6.05 Å and all at 7.08 Å), −10.6; half at 5.00 Å, half at 5.68 Å, none at 6.05 Å and none at 7.08 Å, −10.6; none at 5.00 Å, all at 5.68 Å, all at 6.05 Å and none at 7.08 Å, −8.3; half at 5.00 Å, half at 5.68 Å, half at 6.05 Å and all at 7.08 Å, −7.2; all at 5.00 Å, none at 5.68 Å, all at 6.05 Å and none at 7.08 Å, −6.6; parallel, 0. With the full k-points, and relaxed only where that promised a gain, this state lies 10.7 meV per Cu below parallel spins. Relaxing this order promised next to no gain, so its structure is the one to which the parallel start relaxed. The list leaves out further states, from −7.2 up.", "Band gap (r²SCAN): 1.59 eV, direct. That is in the zone of the magnetic cell, which is twice as large as the crystal's primitive cell and folds its bands."]}, "run_times": {"this_calculation": ["The learned potential PET-OMat, first guess at the structure, which DFT may not use (36 atoms): 9 s on 4 vCPUs (Intel Xeon).", "Our DFT code, r²SCAN single point, 24 runs (spin-polarised): from 10 s (36 atoms, 32 k-points, light settings) to 48 s (36 atoms, 96 k-points) on 16 vCPUs, summing to 10 min.", "Our DFT code, r²SCAN single point (36 atoms, 24 k-points, light settings): 35 s on 4 vCPUs (Intel Xeon).", "Our DFT code, r²SCAN relaxation, 2 runs (36 atoms, spin-polarised): 27 s (24 k-points, 6 steps) and 30 s (48 k-points, 5 steps) on 16 vCPUs (AMD EPYC).", "Our DFT code, r²SCAN single point with band energies, 3 runs (72 atoms, 48 k-points, spin-polarised): from 85 s (bands at 23 k-points) to 3.0 min (bands at 55 k-points) on 16 vCPUs, summing to 7.1 min.", "Together these used 4.9 vCPU-hours."]}}